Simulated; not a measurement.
{"formula": "MgS", "space_group": "F-43m", "property": "relaxed structure and ground state", "method": {"name": "r²SCAN", "program": "ABINIT 10.8.3", "in_general": "The crystal is relaxed with density functional theory in ABINIT, a plane-wave PAW code, using r²SCAN, a meta-GGA functional, with spin. DFT starts from a learned potential's guess (PET-MAD or PET-OMat) where that lies near the starting structure, and from the starting structure too where the guess goes far. A few collinear magnetic orders are tried wherever a moment survives, and the relaxation keeps the starting symmetry unless such an order lowers it. All this is at 0 K, for perfectly ordered crystals, without zero-point energy, spin–orbit coupling, a Hubbard U or long-range dispersion forces. ABINIT's PAW files are the JTH set, which was made with PBE."}, "values": {"volume_Å3_per_atom": 22.76, "density_g_per_cm3": 2.06, "formation_energy_eV_per_atom": -1.653, "band_gap_eV": 4.12, "least_direct_gap_eV": 4.12, "magnetic_order": "none"}, "structure": {"cell": {"a": 5.668}, "sites": [["Mg", "4a", 0, 0, 0], ["S", "4c", 0.25, 0.25, 0.25]], "relaxed_in": "r²SCAN", "starting_structure": "a calculated one from the Open Quantum Materials Database", "before_relaxation": {"space_group": "F-43m", "cell": {"a": 5.68}, "sites": [["Mg", "4a", 0, 0, 0], ["S", "4c", 0.25, 0.25, 0.25]]}}, "notes_on_the_results": {"notes": ["Relaxed MgS: space group F-43m, 2 atoms in the primitive cell, 22.76 Å³ per atom, 2.06 g/cm³", "Neighbours: Mg has 4 S at 2.45 Å [MgS₄ tetrahedron]. S has 4 Mg at 2.45 Å.", "Formation energy: −1.653 eV per atom, from hcp Mg (space group P6_3/mmc) and orthorhombic S₈ (space group Fddd).", "Magnetism: no moments survive from a start with parallel spins.", "Band gap (r²SCAN): 4.12 eV, direct, at Γ."]}, "run_times": {"this_calculation": ["ABINIT, r²SCAN single point, 2 runs (2 atoms): 27 s (5×5×5 k-mesh, spin-polarised, light settings) and 30 s (432 k-points) on 16 vCPUs (AMD EPYC).", "The learned potential PET-OMat, finite-difference Hessian to precondition DFT's relaxation (2 atoms): 7 s on 4 vCPUs (Intel Xeon).", "ABINIT, r²SCAN relaxation (2 atoms, 5×5×5 k-mesh, 3 steps): 49 s on 16 vCPUs (AMD EPYC).", "ABINIT, r²SCAN single point with band energies (2 atoms, 6×6×6 k-mesh, bands at 82 k-points): 46 s on 16 vCPUs (AMD EPYC).", "Together these used 41 vCPU-minutes."]}}